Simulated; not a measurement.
{"formula": "NbN", "space_group": "Fm-3m", "property": "relaxed structure and ground state", "method": {"name": "PBEsol", "program": "VASP 6.6.1", "in_general": "The crystal is relaxed with density functional theory in VASP, a plane-wave PAW code, using PBEsol, a GGA functional, with spin. DFT starts from a learned potential's guess (PET-MAD or PET-OMat) where that lies near the starting structure, and from the starting structure too where the guess goes far. A few collinear magnetic orders are tried wherever a moment survives, and the relaxation keeps the starting symmetry unless such an order lowers it. All this is at 0 K, for perfectly ordered crystals, without zero-point energy, spin–orbit coupling, a Hubbard U or long-range dispersion forces. VASP gives the energies, forces and stresses, and our own optimiser moves the atoms and the cell, with the stress corrected for the finite cutoff."}, "values": {"volume_Å3_per_atom": 10.51, "density_g_per_cm3": 8.45, "formation_energy_eV_per_atom": -1.176, "band_gap_eV": 0.0, "magnetic_order": "none"}, "structure": {"cell": {"a": 4.38}, "sites": [["Nb", "4a", 0, 0, 0], ["N", "4b", 0.5, 0.5, 0.5]], "relaxed_in": "PBEsol", "starting_structure": "a measured one from the Crystallography Open Database", "before_relaxation": {"space_group": "Fm-3m", "cell": {"a": 4.382}, "sites": [["Nb", "4a", 0, 0, 0], ["N", "4b", 0.5, 0.5, 0.5]]}}, "measured": ["Measured at an unlisted temperature: a = 4.382 Å (Yen et al., Journal of Applied Physics 38, 2268, 1967; COD 1539407). The relaxed volume is 0.1% smaller."], "notes_on_the_results": {"notes": ["Relaxed NbN: space group Fm-3m, 2 atoms in the primitive cell, 10.51 Å³ per atom, 8.45 g/cm³", "Neighbours: Nb has 6 N at 2.19 Å and 12 Nb at 3.10 Å [NbN₆ octahedron]. N has 6 Nb at 2.19 Å.", "Formation energy: −1.176 eV per atom, from bcc Nb (space group Im-3m) and N₂ molecules.", "Magnetism: no moments. No lower state came from starting with parallel spins.", "Band gap (PBEsol): none, so it is a metal. The density of states at the Fermi level, averaged over about 0.1 eV, is 0.44 per eV per atom."]}, "run_times": {"this_calculation": ["VASP, PBEsol single point, 3 runs (2 atoms, light settings): from 8 s (12×12×12 k-mesh) to 13 s (12×12×12 k-mesh, spin-polarised) on 16 vCPUs, summing to 30 s.", "The learned potential PET-OMat, finite-difference Hessian to precondition DFT's relaxation, 2 runs (2 atoms): 10 to 12 s each on 4 vCPUs (AMD EPYC).", "VASP, PBEsol relaxation, 2 runs (2 atoms, 3 steps): 13 s (13×13×13 k-mesh) and 29 s (17×17×17 k-mesh) on 16 vCPUs (Intel Xeon).", "VASP, PBEsol single point with band energies (2 atoms, 13×13×13 k-mesh, bands at 177 k-points): 14 s on 16 vCPUs (AMD EPYC).", "Together these used 24 vCPU-minutes."]}}